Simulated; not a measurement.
{"property": "XPS core-level shifts at a defect", "host": "wurtzite GaN", "formula": "GaN", "space_group": "P6_3mc", "defect": "In on a site of Ga next to a vacancy of Ga", "symbol": "In_Ga–v_Ga(-3)", "charge": -3, "series": ["Core-level shifts of In in wurtzite GaN", "Core-level shifts of the host's atoms around a guest on a site of Ga next to a vacancy of Ga in wurtzite GaN"], "method": "Every value is calculated by DFT, and not measured, in the plane-wave PAW program VASP 6.6.1. The cell has 156 sites, on a lattice from r²SCAN in our DFT code, with one mean-value k-point, a cutoff of 410 eV, a finer grid for the density than usual and the PAW files Ga_d_GW, In_d and N. The start is the lowest state of this charge in an earlier search of many sites, shapes and spins, in r²SCAN and HSE06. Its relaxation is in the meta-GGA r²SCAN, as a closed shell. That state's bonds, charges and core levels are used to choose at most three atoms, within 5.5 Å of the defect. On that structure, r²SCAN, the screened hybrid HSE06 and the GGA PBEsol give each one's binding energy as the difference of two total energies (ΔSCF), without and with a whole core hole. Its electron leaves the cell, the valence electrons relax, and the atoms and the other core electrons are held. The hole has no spin, and there is no spin–orbit coupling. Such an energy holds a constant of the PAW file, so only its shift is given, from a reference in the same supercell. Our own code aligns each cell with the perfect one by its far atoms' core levels, and takes out the potential of a charged defect's images, as Kumagai and Oba's point charges (Phys. Rev. B 89, 195205) in the crystal's calculated static permittivity. Bader charges are from critic2, with the smooth valence density summed in the whole density's basins, so they can differ from all-electron ones. The warm-ups start from neutral atoms' density, which in a charged cell draws a harmless warning from VASP's mixer (BRMIX).", "definitions": "A positive shift is to a higher binding energy. It's that between two peaks of one sample, with one Fermi level, in the limit of few defects. A defect that moves the Fermi level also moves all the peaks together, which isn't counted. A charged defect's own potential is counted, with no screening by free carriers or by a nearby defect of the other sign. The initial-state part is from the Kohn–Sham core level in the ground state, and the screening part is the rest, which is negative where the electrons screen the hole better than at the reference. The final state is the one that an SCF with a closed shell reached, and there are no satellites, widths or intensities. Few atoms lie beside a dilute defect, so a shift doesn't show that its peak could be seen. A small v is a vacancy.", "lab_check": "This method missed its lab check, whose mark was a mean miss of 25%. On 36 shifts of a host's atom with one or two known bonds changed, r²SCAN's mean miss was 0.63 eV, or 56% of the measured shifts' mean size (59% in HSE06 and 52% in PBEsol). Of the 34 that were measured at 0.3 eV or more, it gave 33 the right sign and 1 almost no shift, but it gave the smaller shift of Si–H in silicon the wrong sign. All are lines of O, C, Si, Ge or As, so no metal's line was checked, and none was measured at a lone defect in a bulk crystal. They are of the same bond at a surface, at an interface or in a film, where its strain, screening and charge differ. Our shift was too large in 13 of the 14 where our defect was charged (mostly O–H), and too small in 15 of the 22 where it was neutral. On 6 shifts between two forms of a guest, mostly in heavily doped or implanted samples, r²SCAN's mean miss was 2.55 eV (89%), with every sign right. Most of that miss is from two shifts in SiO₂ between forms of opposite charge, which it made about 2.5 times too large.", "known_error": "In our tests in r²SCAN, a cell about twice as large moved 35 shifts at 16 charged defects by a mean 0.02 eV (1.5% of their mean size) and at most 0.08, and 12 shifts at 6 neutral ones by a mean 0.04 eV (6%) and at most 0.15, at a deep defect in silicon. A cutoff of 600 eV with harder PAW files for the light elements moved 20 shifts by a mean 0.01 eV (0.7%). Like atoms' core levels in the perfect cells differ by up to 0.04 eV, and mostly by under 0.01, so a shift of under 0.1 eV means little. Searching 61 defects again, with three times the random moves, found a lower state at 7 of their 183 stable charges (4%).", "lines": [{"line": "In 3d", "atom": "In1", "which": "the defect's own In", "neighbours_in_r²SCAN": "4 N at 2.03 to 2.16 Å", "Bader_charge_in_r²SCAN_e": 1.53, "against": "the line of In_Ga(0) in the same crystal", "shift_eV": {"r²SCAN": -1.38, "HSE06": -1.4, "PBEsol": -1.34}, "agreement_between_methods": "The three methods agree on the sign. They span 0.06 eV, or 4% of their mean size.", "parts_in_r²SCAN_eV": {"initial_state": -1.37, "screening": -0.01}, "alignment_and_images_included_in_r²SCAN_eV": -1.08, "reference_sites_in_r²SCAN": [{"neighbours": "4 N at 2.10 to 2.11 Å", "Bader_charge_e": 1.55}]}, {"line": "N 1s", "atom": "N2", "which": "the N whose bonds the defect changes most, or one of several such, which is on or near a site of its own, 2.0 Å from the nearest part of the defect", "neighbours_in_r²SCAN": "2 Ga at 1.84 Å and 1 In at 2.03 Å", "Bader_charge_in_r²SCAN_e": -1.54, "against": "the line of N in the perfect crystal", "shift_eV": {"r²SCAN": -2.65, "HSE06": -2.71, "PBEsol": -2.57}, "agreement_between_methods": "The three methods agree on the sign. They span 0.14 eV, or 5% of their mean size.", "parts_in_r²SCAN_eV": {"initial_state": -2.59, "screening": -0.06}, "alignment_and_images_included_in_r²SCAN_eV": -1.01, "reference_sites_in_r²SCAN": [{"neighbours": "4 Ga at 1.95 Å", "Bader_charge_e": -1.61}]}, {"line": "Ga 2p", "atom": "Ga16", "which": "of the Ga at and around the defect, the one with the largest initial-state shift, which is on or near a site of its own, 3.1 Å from the nearest part of the defect", "neighbours_in_r²SCAN": "4 N at 1.84 to 1.99 Å", "Bader_charge_in_r²SCAN_e": 1.6, "against": "the line of Ga in the perfect crystal", "shift_eV": {"r²SCAN": -1.47, "HSE06": -1.5, "PBEsol": -1.43}, "agreement_between_methods": "The three methods agree on the sign. They span 0.07 eV, or 5% of their mean size.", "parts_in_r²SCAN_eV": {"initial_state": -1.44, "screening": -0.03}, "alignment_and_images_included_in_r²SCAN_eV": -0.98, "reference_sites_in_r²SCAN": [{"neighbours": "4 N at 1.95 Å", "Bader_charge_e": 1.61}]}], "structure_in_r²SCAN": {"shape": "One In lies on a 4-fold site of Ga, with 4 N at 2.03 to 2.16 Å. A 4-fold site of Ga is empty, 3.02 Å from the In.", "largest_force_eV_per_Å": 0.03, "triplet_above_the_closed_shell_at_this_structure_and_k_point_eV": 2.25, "nearest_and_most_shifted_atoms": {"columns": "atom, x, y and z (Å from the defect's middle), Bader charge (e), and initial-state shift (eV; Ga 2p, In 3d and N 1s) from its own site in the perfect crystal, or for one of the defect's own atoms from its reference", "rows": ["In1 -0.758 0.437 -1.233 +1.53 -1.37", "N2 -0.958 0.552 0.783 -1.54 -2.59", "N3 0.919 -0.524 -2.070 -1.60 -1.28", "N4 0.757 -2.446 0.526 -1.58 -2.52", "N5 2.507 0.569 0.527 -1.58 -2.52", "N6 -2.526 -0.504 -2.047 -1.62 -1.13", "N7 -0.821 2.442 -2.041 -1.62 -1.14", "N8 0.762 -0.436 3.414 -1.59 -2.56", "Ga9 -0.810 0.467 3.760 +1.63 -1.38", "Ga10 -0.805 -3.146 1.219 +1.61 -1.37", "Ga11 0.753 -2.241 3.789 +1.61 -1.35", "Ga12 2.324 0.468 3.790 +1.61 -1.34", "Ga13 2.315 -3.155 1.221 +1.61 -1.34", "Ga14 2.337 2.271 1.222 +1.61 -1.38", "Ga15 -2.430 -0.432 1.273 +1.60 -1.44", "Ga16 -0.835 2.320 1.273 +1.60 -1.44", "Ga17 0.797 -2.309 -1.320 +1.60 -1.43", "Ga18 2.404 0.472 -1.319 +1.60 -1.43"]}, "references": {"In_Ga(0)": "One In lies on a 4-fold site of Ga, with 4 N at 2.10 to 2.11 Å."}, "primitive_cell_Å": ["3.1839 0.0000 0.0000", "-1.5920 2.7574 0.0000", "0.0000 0.0000 5.1846"], "supercell_matrix": [[3, -1, 1], [-2, -3, 2], [1, -2, -2]], "nearest_image_Å": 12.6}, "run_times": ["r²SCAN relaxation in VASP, with core levels and a triplet's single point, 2 runs (155 to 156 atoms): 978 to 1,965 s each on 16 vCPUs (AMD EPYC, Intel Xeon).", "r²SCAN relaxation of the perfect cell in VASP, with core levels (156 atoms): 701 s on 16 vCPUs (AMD EPYC).", "r²SCAN single point in VASP, and its Bader charges in critic2, 3 runs (155 to 156 atoms): 422 to 605 s each on 16 vCPUs (AMD EPYC).", "r²SCAN single points without a core hole and with each, in VASP, from a semilocal warm-up, 4 runs (155 to 156 atoms): 970 to 3,158 s each on 16 vCPUs (AMD EPYC, Intel Xeon).", "HSE06 single point without a core hole, in VASP, from a semilocal warm-up, 3 runs (155 to 156 atoms): 2,247 to 3,034 s each on 16 vCPUs (AMD EPYC).", "HSE06 single point with a core hole, in VASP, from a semilocal warm-up, 6 runs (155 to 156 atoms): 1,786 to 3,708 s each on 16 vCPUs (AMD EPYC, Intel Xeon).", "PBEsol single points without a core hole and with each, in VASP, from a semilocal warm-up, 4 runs (155 to 156 atoms): 486 to 2,440 s each on 16 vCPUs (AMD EPYC).", "PBEsol single point without a core hole, in VASP, from a semilocal warm-up (156 atoms): 181 s on 16 vCPUs (Intel Xeon)."]}